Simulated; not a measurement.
{"compound": "Pt(C8H5F3NO)2", "formula": "C16H10F6N2O2Pt", "g_per_mol": 571.3, "ligands_with_charges_guessed_from_their_bond_lengths": {"C8H5F3NO": "[O-]C(=Cc1ccccn1)C(F)(F)F, bound by 1 N and 1 O"}, "crystal": "The start is a measured structure (at 293 K, Lisa Brückmann et al., 2012, doi:10.1021/ic201996r; COD 4327864). As it's used here, it's in P-1 and is made of molecules, with 2 C16H10F6N2O2Pt in a primitive cell.", "method": "Plane-wave PAW DFT in VASP 6.6.1, at 520 eV, without spin–orbit coupling. rev-vdW-DF2 relaxed the crystal, with its cell and in its starting symmetry unless a mode at Γ proved clearly unstable, and the free molecule. r²SCAN-D4, r²SCAN+rVV10 and, in all but the dearest crystals, PBE0-D4 are single points on those structures. The compound is taken to stay this crystal and to evaporate whole: melting, other crystal forms, the loss of a ligand and decomposition weren't calculated, so a value doesn't show that it can be sublimed. Each molecule is in a cube that keeps it over 9 Å from its images, with a dipole correction. The crystal's k-mesh is 3×2×1 for its energies, in a primitive cell of 4.9×9.8×16.6 Å. PBE0's exact exchange is cut off at 7 Å in both phases. No larger or smaller molecule was tried in the vapour. Every method shares rev-vdW-DF2's harmonic vibrations. The crystal has no thermal expansion or disorder, which overstates the entropy of sublimation and the pressure. The gas is ideal, with one conformer and any mirror image. Above its melting point the real pressure is the liquid's, which is lower. The vibrations come from finite differences, of 0.007 Å in the gas and 0.007 Å in the crystal, in a cell of 222 atoms at one k-point, with Phonopy and no dipole–dipole correction. Imaginary modes count as real, and none as under 8 cm⁻¹. By our own approximation, each group that can turn has a weak further spring, so that its entropy tends to a free rotor's and doesn't grow without limit.", "known_errors": ["In a check against measurements, rev-vdW-DF2 met our marks for enthalpies and temperatures, but missed our mark for changes between like compounds. They're mostly halides, carbonyls, cyclopentadienyls and β-diketonates, with no amide or alkoxide. Some vibrations, single points and gases' shapes were redone after its first scores.", "On 69 measured crystals the enthalpy's mean error was 13% in rev-vdW-DF2, 13% in r²SCAN-D4, 19% in r²SCAN+rVV10 and 11% in PBE0-D4, with biases of +8%, +3%, +17% and +3%. Part of that is the measurements', as two of one compound differ by 13% on average, in the 39 that have several. In rev-vdW-DF2 the change between 92 like pairs was off by 14 kJ/mol (81% of its mean size), with the right sign in 40 of the 53 changes of 10 kJ/mol or more.", "On 29, the kelvins at which a measured pressure is reached were off by 8%, 12%, 8% and 12%, in that order of methods, and the pressures by a mean 1.0, 1.6, 1.0 and 1.7 powers of ten. For the 16 metal-organics, hypothetical packings included, log10 of the calculated pressure over the measured one averaged +1.2, +1.9, +0.1 and +2.4, and 9 M(acac)3's entropies of sublimation were 12 to 20% too high, which r²SCAN+rVV10's high enthalpies offset.", "Hypothetical packings were off by 24% in 25 enthalpies and 15% in 6 temperatures, in rev-vdW-DF2. The worst temperature, ZrBr4's, was off by -44%.", "A second DFT program, our DFT code, repeated 44 early crystals' static energies on the same structures. It differed by a mean 1.5% in r²SCAN+rVV10, but was always lower in rev-vdW-DF2: by 4 to 7% for compounds with carbon, and by up to 18% for halides.", "In small crystals, 680 eV (six tested) or finer grids (five) moved the static energies by 0.6% at most. Another 3 Å on the least vacuum and the mesh's least repeat (eleven) moved them by up to 0.3%, or 2% in SbI3. A larger cell for the vibrations moved six crystals' entropies by up to 1.6%, and their lowest optical modes by up to 7%, but in 39 whose first cell had forces of over 0.04 eV/Å it moved the entropy by up to 6%, and in 17 of those a low mode by 10 to 58%. ", "For a random 30 early molecules of over 35 atoms, a longer search of the gas's shapes, from another seed, gained at most 0.6 kJ/mol (0.3% of the static energy). "], "spin": {"net_unpaired_electrons": "0", "about": "The lowest that was found in r²SCAN, for the molecule in its starting shape. It's held in both phases, with the crystal's molecules parallel.", "others_in_kJ_per_mol_above_it": {"2": 220}}, "sublimation": [{"change": "Pt(C8H5F3NO)2, crystal → Pt(C8H5F3NO)2, gas", "static_energy_kJ_per_mol": {"rev-vdW-DF2": 146.2, "r²SCAN-D4": 143.3, "r²SCAN+rVV10": 162.9, "PBE0-D4": 141.1, "range": "21.8 kJ/mol, 15% of their mean size"}, "enthalpy_at_298_K_kJ_per_mol": {"rev-vdW-DF2": 141.8, "r²SCAN-D4": 138.9, "r²SCAN+rVV10": 158.6, "PBE0-D4": 136.8, "range": "21.8 kJ/mol, 15% of their mean size"}, "entropy_at_298_K_and_1_bar_J_per_mol_K": 246, "zero_point_change_kJ_per_mol": -2.2}], "vapour_pressure_over_the_crystal": {"°C": [25, 150, 200, 250], "log10_Pa": {"r²SCAN-D4": [-6.5, 0.6, 2.4, 3.9], "r²SCAN+rVV10": [-9.9, -1.8, 1.9], "PBE0-D4": [-6.1, 0.9, 2.7, 4.1]}, "K_at_which_it_is_133_Pa_(1_Torr)": {"rev-vdW-DF2": 474, "r²SCAN-D4": 464, "r²SCAN+rVV10": 531, "PBE0-D4": 456, "range": "75 K, 16% of their mean size"}}, "parts_of_the_first_static_energy_kJ_per_mol": {"parting_the_rigid_molecules_in_rev-vdW-DF2": 148.9, "their_relaxing_in_the_gas_in_rev-vdW-DF2": -2.7, "the_D4_term_of_r²SCAN-D4": 90.5, "the_D4_term_of_PBE0-D4": 158.0}, "in_rev-vdW-DF2": {"mean_bonds_Å": {"measured": {"Pt–O": 1.995, "Pt–N": 2.088}, "relaxed_crystal": {"Pt–O": 1.998, "Pt–N": 2.061}, "gas": {"Pt–O": 1.996, "Pt–N": 2.045}}, "crystal": {"density_g_per_cm3": 2.407, "short_contacts_between_molecules_Å": {"C···H": 2.56, "F···H": 2.34, "C···C": 3.52, "Pt···C": 3.38}, "lowest_optical_modes_at_Γ_cm-1": "14 22 26 33 33 37 38 41 44 47 51 59", "space_group": "P-1", "hall_symbol": "-P 1", "cell_Å_and_degrees": [4.931, 9.813, 16.572, 99.592, 91.424, 93.864], "fractional_sites": "Pt 0.0000 0.0000 0.0000; Pt 0.5000 0.0000 0.5000; F 0.7000 0.4473 0.1975; F 0.7915 0.4606 0.0697; F 0.1207 0.4407 0.1573; F 0.5800 0.3744 0.3645; F 0.2572 0.4375 0.4489; F 0.1558 0.3594 0.3189; O 0.9933 0.1970 0.0549; O 0.4766 0.1760 0.4553; N 0.7003 0.9307 0.0709; N 0.1852 0.8980 0.4247; C 0.2851 0.8214 0.1606; C 0.4285 0.7343 0.1042; C 0.3537 0.9622 0.1712; C 0.6259 0.1651 0.1448; C 0.6301 0.7923 0.0612; C 0.5646 0.0179 0.1272; C 0.8212 0.2398 0.1105; C 0.8563 0.3965 0.1346; C 0.7560 0.7467 0.3262; C 0.9151 0.6830 0.3780; C 0.8158 0.8857 0.3249; C 0.0826 0.1045 0.3654; C 0.1233 0.7611 0.4255; C 0.0323 0.9620 0.3737; C 0.2878 0.1948 0.4025; C 0.3178 0.3410 0.3834; H 0.1223 0.7798 0.1951; H 0.3847 0.6223 0.0926; H 0.2482 0.0348 0.2146; H 0.4996 0.2224 0.1897; H 0.7440 0.7276 0.0164; H 0.5887 0.6886 0.2881; H 0.8791 0.5739 0.3824; H 0.6972 0.9407 0.2859; H 0.9419 0.1430 0.3241; H 0.2494 0.7145 0.4666"}, "gas": {"Pt(C8H5F3NO)2": {"search": "The learned potential OrbMol-v2 relaxed 16 shaken starts, with any groups turned, and no other isomer tried. DFT relaxed the shape that it has in the crystal's start, and the potential's lowest. The second ended lower, by 0.6 kJ/mol.", "ligand_atoms_at_bonding_distance": "Pt has 2 N and 2 O", "dipole_D": 0.7, "symmetry_within_0.3_Å": {"symmetry_number": 2, "is_chiral": true}, "lowest_modes_cm-1": "16 17 20 37 47 61 65 79 109 122 155 165", "structure_Å": "Pt -0.147 0.030 0.100; F 0.683 3.686 -2.554; F -1.297 4.202 -1.763; F -1.094 3.482 -3.828; F 1.541 -4.138 1.038; F 2.166 -3.700 3.097; F 0.035 -3.945 2.622; O -0.353 1.787 -0.823; O 0.147 -1.745 0.964; N -1.296 -0.966 -1.268; N 0.983 1.029 1.481; C -2.799 -2.481 -3.090; C 2.548 2.532 3.261; C -2.466 -2.999 -1.834; C 1.660 3.163 2.383; C -2.396 -1.198 -3.397; C 2.612 1.155 3.250; C -1.351 0.932 -2.843; C 1.878 -1.039 2.484; C -1.723 -2.220 -0.968; C 0.910 2.385 1.522; C -1.658 -0.418 -2.476; C 1.809 0.387 2.372; C -0.796 1.889 -2.045; C 1.080 -1.947 1.852; C -0.631 3.312 -2.559; C 1.215 -3.431 2.161; H -3.372 -3.070 -3.809; H 3.169 3.111 3.947; H -2.768 -3.998 -1.523; H 1.548 4.246 2.353; H -2.652 -0.744 -4.355; H 3.272 0.618 3.933; H -1.657 1.234 -3.842; H 2.601 -1.425 3.199; H -1.422 -2.595 0.006; H 0.228 2.837 0.807"}}}, "run_times": ["r²SCAN single point on a molecule, to choose its spin, in VASP, 2 runs (37 atoms): 80 to 221 s each on 16 vCPUs (AMD EPYC).", "rev-vdW-DF2 relaxation of a crystal and its cell in VASP (74 atoms): 972 s on 16 vCPUs (Intel Xeon).", "rev-vdW-DF2 force constants of a crystal by finite differences in VASP, 10 runs (222 atoms): 2,039 to 3,750 s each on 32 vCPUs (AMD EPYC, Intel Xeon).", "phonons and free energies from the force constants, in Phonopy (74 atoms): 4 s on 4 vCPUs (Intel Xeon).", "single points on a crystal, up to r²SCAN+rVV10, in VASP (74 atoms): 314 s on 16 vCPUs (Intel Xeon).", "single points on a crystal, up to PBE0, in VASP (74 atoms): 2,539 s on 16 vCPUs (AMD EPYC).", "rev-vdW-DF2 single point on a molecule in its crystal's shape, in VASP, 2 runs (37 atoms): 144 to 250 s each on 16 vCPUs (AMD EPYC).", "a search of a molecule's shapes, with the learned potential OrbMol-v2 (37 atoms): 34 s on 8 vCPUs (Intel Xeon).", "rev-vdW-DF2 relaxation of a molecule in VASP, 2 runs (37 atoms): 2,048 to 2,298 s each on 16 vCPUs (AMD EPYC, Intel Xeon).", "rev-vdW-DF2 force constants of a molecule by finite differences in VASP, 3 runs (37 atoms): 1,970 to 3,276 s each on 16 vCPUs (AMD EPYC, Intel Xeon).", "single points on a molecule, up to r²SCAN+rVV10, in VASP (37 atoms): 656 s on 16 vCPUs (AMD EPYC).", "single points on a molecule, up to PBE0, in VASP (37 atoms): 674 s on 16 vCPUs (AMD EPYC)."]}